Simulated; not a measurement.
{"formula": "KSnH", "space_group": "P2_1/m", "property": "spin–orbit splittings at the band edges", "method": {"name": "r²SCAN with spin–orbit coupling", "program": "dft", "known_error": "In our tests on 11 semiconductors with no atom heavier than tellurium, r²SCAN's split-off energies were typically 5% under the measured ones (in Carrier and Wei, arXiv:cond-mat/0403409), while its gaps are usually too narrow, and its spin splittings have had only one test against measurement (Sakano et al., arXiv:1205.3005)."}, "notes": ["The bands, and so the gap, were made self-consistent with spin–orbit coupling, with no atom moved.", "The crystal has an inversion, which with time reversal keeps every level twofold, so no band's spins are split.", "Coordinates of k are in the reciprocal axes of the conventional cell."], "caution": "The crystal's structure or ground state is in some doubt; see the notes after the results.", "values": {"r²SCAN_gap_without_the_coupling_eV": 0.71, "r²SCAN_gap_with_the_coupling_eV": 0.68, "valence_top_at": "near k = (0.13, 0, 0.42)", "conduction_bottom_at": "zone-boundary point k = (0, 0, 0.5)", "valence_spin_splitting_meV": 0, "valence_spin_splitting_coefficient_α_eV_Å": 0, "conduction_spin_splitting_meV": 0, "conduction_spin_splitting_coefficient_α_eV_Å": 0}, "structure": {"cell": {"a": 5.355, "b": 4.595, "c": 7.095, "beta": 112.5}, "sites": [["K", "2e", 0.1624, 0.25, 0.2858], ["Sn", "2e", 0.4126, 0.25, 0.857], ["H", "2e", 0.0852, 0.25, 0.8759]], "relaxed_in": "r²SCAN+rVV10", "starting_structure": "a guess, made by putting other elements into another crystal's structure, and relaxing or resizing it with learned potentials"}, "ground_state": {"method": "r²SCAN+rVV10", "program": "dft", "energy_above_hull_meV_per_atom": 0, "magnetic_order": "none"}, "notes_on_the_results": {"notes": ["Without the coupling, neither edge is a threefold level that lies clear of the other bands, so no split-off energy is given.", "The remaining notes are on the crystal's structure and ground state.", "At its size, the gap in r²SCAN+rVV10 is typically 20 to 40% too narrow, by our tests, and can be under half the real one."]}, "run_times": {"this_property": ["r²SCAN single point, 2 runs (6 atoms): 6 s (72 k-points) and 8 s (216 k-points) on 4 vCPUs (AMD EPYC).", "r²SCAN single point with band energies (6 atoms, 150 k-points, bands at 225 k-points): 6 s on 16 vCPUs (AMD EPYC).", "r²SCAN single point with band energies, 2 runs (6 atoms, 150 k-points): 6 s (bands at 17 k-points) and 8 s (bands at 10 k-points) on 4 vCPUs (AMD EPYC).", "r²SCAN+SOC single point with band energies (6 atoms, 100 k-points, with a search for the band edges over many further k-points): 7 s on 16 vCPUs (AMD EPYC).", "Together these used 5.3 vCPU-minutes."]}}